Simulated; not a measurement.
{"formula": "Cu2CdGeTe4", "space_group": "I-42m", "property": "phonon-limited carrier mobility", "of": {"carriers": "electrons"}, "method": {"name": "An attempt at the Boltzmann equation with all phonons and electron–phonon matrix elements in PBEsol at the structure given", "program": "ABINIT 10.8.3"}, "notes": ["The remaining notes are on the crystal's structure and ground state.", "r²SCAN+rVV10 puts Cu's and Ag's filled d levels too high, so such a compound's gap is typically 0.6 to 1.1 eV too narrow, and can close.", "With spin–orbit coupling a gap in r²SCAN+rVV10 is usually too narrow, so it needn't be nearer the real one than the gap without."], "caution": "Some of these results are doubtful; see the notes after them.", "values": {"drift_mobility_300K_cm2_per_V_s": null}, "structure": {"cell": {"a": 6.151, "c": 11.918}, "sites": [["Cu", "4d", 0, 0.5, 0.25], ["Cd", "2a", 0, 0, 0], ["Ge", "2b", 0, 0, 0.5], ["Te", "8i", 0.2359, 0.2359, 0.3622]], "relaxed_in": "r²SCAN+rVV10", "starting_structure": "a calculated one from the Materials Project"}, "ground_state": {"method": "r²SCAN+rVV10", "program": "our DFT code", "energy_above_hull_meV_per_atom": 13, "magnetic_order": "none"}, "notes_on_the_results": {"notes": ["No value is given, since we calculate the scattering in PBEsol, in which this crystal's valence and conduction bands overlap or lie under 0.1 eV apart, or else meet once spin–orbit coupling is added."], "on_the_method": {"known_error": "It leaves out defects, dopants, polarons and two-phonon scattering, and our tests, in which ten mobilities came out 0.7 to 3.2 times those measured, had no run that failed a check, as this one did."}}, "run_times": {"this_property": ["ABINIT, PBEsol search for band valleys with its ground state (8 atoms): 14 min on 32 vCPUs (AMD EPYC)."]}}